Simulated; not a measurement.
{"material": "amorphous SiO₂/largely crystalline HfO₂ with an oxide layer of 50% Dy and 50% Li", "family": "dipole layers between amorphous silica and largely crystalline hafnia", "design": {"dopant": "Li", "codopant": "Dy", "share": 50}, "added_cations_1e14_per_cm2": {"Dy": 3.63, "Li": 3.63}, "method": "Learned potentials made this structure. NEP89 quenched the two films, and PET-MAD relaxed them, and then, with every mass set to 25 u, melted the middle of the stack at 5000 K, held it at 3200 K for 4.5 ps, cooled it to 1400 K in 9 ps and then to 100 K, and relaxed it. r²SCAN in our DFT code at 500 eV (PAW, Γ point, dipole correction) then relaxed it for up to 12 steps, towards 0.12 eV/Å. Atoms tagged 0 stayed where the potentials put them, and those tagged 2 moved as one body. The undoped stacks' and crystalline oxides' values were calculated beforehand in our DFT code, with the same PAW files. A threshold shift is the vacuum step of a blank, which is the same stack with a layer of HfO₂, less this stack's. The learned potential is poor for open 4f shells, so it melted Y in place of Dy, and only the DFT relaxation tells the two apart. There Dy is trivalent, with its 4f electrons held in the core, so their levels are left out of the gap.", "check_against_measurements": "This method missed its check: for six elements, differences between mean shifts were 0.32 V off, where 0.25 was allowed and predicting no change gives 0.44. That supports a large change's direction, and not its size. The other quantities are unchecked. Measured with Dy alone, in other stacks: about −0.25 V from a 1 nm cap, of which an unknown share reached the interface (Van Elshocht et al., Journal of Vacuum Science and Technology B 27, 209, 2009). No measured shift was compared for Li.", "limits": "There is no silicon channel, gate metal or fixed charge, and the layer was put at the interface by hand. The potentials have no explicit long-range electrostatics. PET-MAD's energies favour large dipoles more than r²SCAN's do, so it probably exaggerates differences between layers. The slab's free faces can set its gap. The melt's height is fixed by an assumed volume for each oxide, which the added thickness mostly repeats.", "note": "This is one small glass. Its step scatters from glass to glass by 0.6 to 1.2 V, depending on the layer, so only the mean of many is a prediction. A state's shares are as our DFT code divides it among the atoms, and another division would give other shares.", "caution": "Some of these results are doubtful; see the notes after them.", "zero_of_the_shifts": "The blank only adds HfO₂ to HfO₂, which should shift nothing, yet its vacuum step lies 0.26 ± 0.05 V from that of the stack with no layer, for an unknown cause. So the zero of these shifts is unsure by about that much, and those from the blank were mostly more negative than the measured ones.", "threshold_shift_of_all_cells_V": {"mean": -0.614, "standard_error": 0.071, "cells": 128, "mean_from_the_stack_with_no_layer": -0.349}, "r2SCAN": {"vacuum_step_hafnia_less_silica_eV": -1.349, "slab_gap_eV": 3.474, "highest_filled_state_shares": {"O": 0.94, "Si": 0.03, "Hf": 0.0, "Li": 0.03, "Dy": 0.0}, "lowest_empty_state_shares": {"O": 0.39, "Si": 0.0, "Hf": 0.61, "Li": 0.0, "Dy": 0.0}, "threshold_shift_V": 0.333, "largest_force_left_eV_per_angstrom": 0.108, "dopants": {"Dy": {"effective_coordination_number": 4.42, "oxygen_bond_angstrom": 2.207, "share_of_its_oxygens_on_Si": 0.56, "share_of_its_oxygens_on_Hf": 0.5}, "Li": {"effective_coordination_number": 3.38, "oxygen_bond_angstrom": 1.945, "share_of_its_oxygens_on_Si": 0.57, "share_of_its_oxygens_on_Hf": 0.5}}, "Si_O_Si_bridges": 42, "oxygens_on_one_Si": 12, "O_O_bonds": 0}, "structure_from_the_learned_potentials": {"cell_angstrom": [10.5, 10.5, 28.0], "elements": "O Si O O O Si Si Si Si O O Si O O O O Si O O O O O O Si O Si O O O O O Si O O O O Si O O Si O O Si O Si Si O O O Si Si Si Si O Si Si O Si O O O Si Si O O O O O O O O O O Hf O O O Hf Hf Hf O O O Hf O O O O Hf Hf Hf Hf O Hf Hf O O O O O Hf Hf O O O Hf Hf Hf O O O O O O O Hf O O O O O O O Hf O O Hf Hf Hf O O Hf O O O O Hf O O O O O O Hf Li O O O Dy O O Dy Li O Dy O Dy Li Li O", "tags": "1001110111111100000110001101011101111010101110000101000111010000011100012222111221212111111121221122212122212222111211122112121221112211221122121111111111111111", "positions_angstrom": [[6.989, 8.631, 11.395], [4.524, 10.298, 5.677], [1.972, 4.996, 6.223], [3.966, 2.04, 13.135], [1.239, 4.404, 9.868], [4.575, 6.042, 14.361], [3.104, 3.962, 6.793], [9.96, 5.181, 12.769], [5.57, 9.2, 11.021], [3.202, 0.008, 9.643], [5.577, 5.586, 11.674], [4.173, 0.413, 12.988], [4.231, 4.401, 14.235], [7.336, 4.101, 10.606], [4.598, 0.019, 7.315], [3.506, 0.895, 5.013], [0.924, 6.164, 6.688], [7.426, 4.479, 6.07], [9.435, 8.549, 8.387], [10.432, 3.795, 11.997], [4.414, 8.095, 11.341], [1.912, 10.171, 6.618], [0.801, 6.593, 8.257], [9.848, 1.529, 6.021], [4.685, 10.156, 14.287], [4.23, 6.499, 11.539], [3.828, 8.836, 5.452], [8.374, 5.67, 12.498], [4.62, 3.964, 6.126], [2.607, 3.999, 12.097], [0.444, 6.376, 12.474], [9.748, 10.247, 11.108], [3.237, 8.404, 7.971], [6.182, 6.238, 14.224], [10.053, 2.235, 15.17], [9.964, 4.692, 14.368], [3.149, 3.401, 13.514], [7.57, 10.186, 7.27], [3.612, 6.561, 13.078], [2.565, 8.672, 6.497], [1.691, 1.948, 10.819], [9.697, 3.078, 6.427], [7.0, 4.753, 12.038], [5.201, 0.111, 11.744], [0.462, 3.593, 15.211], [2.15, 1.126, 5.896], [9.974, 0.565, 7.334], [9.91, 5.659, 6.304], [6.497, 2.114, 6.657], [2.211, 5.479, 9.163], [7.138, 0.727, 6.086], [2.137, 0.387, 10.798], [8.919, 4.444, 6.776], [8.658, 4.427, 8.394], [4.135, 9.626, 8.599], [7.291, 4.896, 9.167], [5.5, 9.292, 9.389], [1.34, 3.489, 11.2], [6.092, 4.233, 8.272], [1.826, 3.219, 14.398], [2.488, 2.455, 6.792], [8.942, 10.105, 8.152], [6.124, 3.7, 6.729], [1.508, 7.546, 6.014], [8.492, 1.073, 5.242], [7.388, 6.457, 9.297], [8.821, 0.047, 9.777], [9.659, 8.95, 12.166], [3.309, 4.565, 8.258], [6.03, 0.002, 5.141], [0.724, 1.404, 5.164], [3.133, 6.173, 10.334], [3.45, 2.745, 21.169], [5.2, 3.862, 21.45], [10.453, 5.272, 20.968], [5.193, 5.233, 22.919], [2.741, 6.907, 18.062], [7.074, 10.397, 18.829], [6.851, 5.13, 18.77], [6.952, 1.279, 22.56], [6.95, 0.022, 20.978], [5.218, 6.438, 18.735], [1.698, 10.483, 22.932], [1.512, 8.035, 16.878], [6.947, 7.996, 21.16], [5.191, 9.312, 19.289], [8.666, 7.485, 15.234], [2.699, 10.404, 12.319], [3.434, 5.223, 18.835], [3.487, 10.434, 18.833], [10.365, 4.92, 18.301], [10.32, 0.024, 18.849], [3.438, 5.273, 20.968], [8.91, 2.019, 16.99], [8.703, 3.861, 21.453], [8.696, 5.236, 22.92], [3.302, 1.742, 18.282], [5.186, 3.905, 19.325], [8.705, 10.483, 22.93], [5.2, 10.484, 22.933], [5.197, 9.114, 21.46], [4.872, 2.795, 17.345], [3.447, 0.021, 20.976], [1.406, 8.076, 14.952], [10.452, 2.746, 21.171], [3.443, 6.524, 22.554], [1.7, 3.863, 21.456], [8.671, 8.257, 17.04], [10.451, 0.023, 20.972], [10.446, 7.997, 21.163], [5.204, 2.426, 22.979], [1.692, 7.676, 22.983], [8.683, 4.374, 19.371], [0.261, 1.6, 17.795], [8.195, 10.37, 16.942], [3.451, 1.276, 22.56], [3.489, 4.175, 17.213], [7.454, 1.966, 15.572], [6.358, 4.238, 16.999], [1.702, 2.426, 22.987], [5.198, 7.673, 22.982], [10.411, 6.783, 17.579], [4.925, 1.909, 15.609], [6.945, 6.526, 22.549], [8.995, 4.022, 16.961], [6.942, 5.272, 20.964], [4.735, 7.799, 17.355], [8.698, 9.114, 21.456], [10.452, 1.275, 22.56], [5.781, 0.938, 17.789], [7.459, 10.316, 14.065], [6.212, 0.286, 15.658], [6.954, 2.747, 21.166], [8.693, 7.676, 22.98], [7.697, 6.534, 17.572], [8.479, 1.339, 18.968], [1.696, 9.114, 21.457], [3.445, 7.997, 21.169], [0.909, 4.186, 16.624], [1.606, 4.266, 19.246], [1.696, 5.234, 22.93], [8.701, 2.426, 22.986], [8.686, 9.109, 19.228], [10.446, 6.528, 22.553], [9.292, 6.8, 8.623], [6.33, 8.859, 16.75], [0.01, 9.294, 17.216], [7.019, 3.599, 13.184], [7.81, 5.371, 15.598], [0.834, 9.951, 10.649], [9.632, 1.033, 12.034], [7.88, 8.319, 13.322], [7.59, 8.21, 9.516], [1.666, 9.66, 19.304], [8.451, 1.791, 13.579], [4.165, 6.78, 15.726], [1.278, 8.256, 12.894], [1.886, 2.855, 17.74], [5.672, 3.082, 14.403], [3.304, 9.255, 17.168]]}, "structure_after_r2SCAN": {"cell_angstrom": [10.5, 10.5, 28.0], "elements": "O Si O O O Si Si Si Si O O Si O O O O Si O O O O O O Si O Si O O O O O Si O O O O Si O O Si O O Si O Si Si O O O Si Si Si Si O Si Si O Si O O O Si Si O O O O O O O O O O Hf O O O Hf Hf Hf O O O Hf O O O O Hf Hf Hf Hf O Hf Hf O O O O O Hf Hf O O O Hf Hf Hf O O O O O O O Hf O O O O O O O Hf O O Hf Hf Hf O O Hf O O O O Hf O O O O O O Hf Li O O O Dy O O Dy Li O Dy O Dy Li Li O", "tags": "1001110111111100000110001101011101111010101110000101000111010000011100012222111221212111111121221122212122212222111211122112121221112211221122121111111111111111", "positions_angstrom": [[6.866, 8.602, 11.392], [4.524, 10.298, 5.677], [1.972, 4.996, 6.223], [3.552, 1.966, 12.927], [1.102, 4.385, 9.704], [4.127, 5.934, 14.26], [3.104, 3.962, 6.793], [9.658, 5.129, 12.585], [5.45, 9.187, 11.044], [3.156, 0.053, 9.548], [5.334, 5.569, 11.526], [3.843, 0.361, 12.829], [3.768, 4.314, 14.158], [7.212, 4.09, 10.588], [4.598, 0.019, 7.315], [3.506, 0.895, 5.013], [0.924, 6.164, 6.688], [7.426, 4.479, 6.07], [9.435, 8.549, 8.387], [10.089, 3.783, 11.725], [4.27, 8.103, 11.336], [1.912, 10.171, 6.618], [0.801, 6.593, 8.257], [9.848, 1.529, 6.021], [4.269, 10.04, 14.124], [4.023, 6.511, 11.452], [3.828, 8.836, 5.452], [8.081, 5.71, 12.43], [4.62, 3.964, 6.126], [2.214, 3.997, 12.057], [0.163, 6.306, 12.306], [9.679, 10.266, 10.985], [3.237, 8.404, 7.971], [5.709, 6.079, 14.115], [9.532, 2.145, 15.0], [9.613, 4.586, 14.151], [2.734, 3.285, 13.425], [7.57, 10.186, 7.27], [3.268, 6.52, 12.928], [2.565, 8.672, 6.497], [1.504, 1.962, 10.652], [9.697, 3.078, 6.427], [6.735, 4.781, 11.964], [5.016, 0.112, 11.698], [0.004, 3.459, 15.038], [2.15, 1.126, 5.896], [9.974, 0.565, 7.334], [9.91, 5.659, 6.304], [6.497, 2.114, 6.657], [2.11, 5.471, 9.084], [7.138, 0.727, 6.086], [1.972, 0.408, 10.588], [8.919, 4.444, 6.776], [8.658, 4.427, 8.394], [4.135, 9.626, 8.599], [7.284, 4.895, 9.16], [5.464, 9.262, 9.408], [1.06, 3.476, 11.039], [6.092, 4.233, 8.272], [1.402, 3.032, 14.302], [2.488, 2.455, 6.792], [8.942, 10.105, 8.152], [6.124, 3.7, 6.729], [1.508, 7.546, 6.014], [8.492, 1.073, 5.242], [7.403, 6.454, 9.309], [8.657, 0.065, 9.728], [9.707, 8.924, 11.973], [3.309, 4.565, 8.258], [6.03, 0.002, 5.141], [0.724, 1.404, 5.164], [2.928, 6.23, 10.268], [2.696, 2.625, 20.902], [4.446, 3.742, 21.183], [9.699, 5.152, 20.701], [4.439, 5.113, 22.652], [2.105, 6.832, 17.849], [6.357, 10.263, 18.558], [6.157, 4.996, 18.471], [6.199, 1.159, 22.293], [6.196, -0.098, 20.711], [4.546, 6.329, 18.512], [0.945, 10.363, 22.665], [0.847, 7.922, 16.684], [6.193, 7.876, 20.894], [4.421, 9.25, 19.012], [8.138, 7.383, 15.086], [2.437, 10.31, 12.096], [2.752, 5.111, 18.574], [2.694, 10.323, 18.586], [9.684, 4.81, 18.126], [9.581, -0.08, 18.593], [2.684, 5.153, 20.702], [8.276, 1.954, 16.798], [7.949, 3.741, 21.186], [7.942, 5.115, 22.653], [2.656, 1.608, 17.969], [4.47, 3.787, 19.046], [7.951, 10.363, 22.663], [4.446, 10.364, 22.666], [4.443, 8.994, 21.193], [4.201, 2.71, 17.062], [2.693, -0.099, 20.709], [0.861, 7.908, 14.753], [9.698, 2.626, 20.904], [2.689, 6.404, 22.287], [0.946, 3.743, 21.19], [8.015, 8.14, 16.888], [9.698, -0.097, 20.705], [9.692, 7.877, 20.897], [4.45, 2.306, 22.713], [0.938, 7.556, 22.716], [7.952, 4.21, 19.12], [-0.382, 1.512, 17.612], [7.628, 10.323, 16.7], [2.697, 1.156, 22.293], [2.829, 4.104, 16.939], [6.917, 1.949, 15.285], [5.731, 4.106, 16.698], [0.949, 2.305, 22.72], [4.444, 7.553, 22.715], [9.754, 6.67, 17.419], [4.394, 1.823, 15.336], [6.191, 6.406, 22.282], [8.378, 3.937, 16.752], [6.189, 5.152, 20.697], [4.094, 7.758, 17.212], [7.944, 8.994, 21.189], [9.698, 1.154, 22.293], [5.288, 0.975, 17.504], [7.129, 10.273, 13.89], [5.753, 0.249, 15.431], [6.2, 2.627, 20.899], [7.939, 7.556, 22.714], [7.05, 6.4, 17.338], [7.821, 1.192, 18.75], [0.942, 8.994, 21.19], [2.692, 7.876, 20.903], [0.298, 4.087, 16.47], [0.928, 4.135, 19.02], [0.943, 5.114, 22.664], [7.947, 2.306, 22.72], [7.969, 8.974, 18.978], [9.692, 6.408, 22.287], [9.281, 6.817, 8.686], [5.78, 8.832, 16.753], [-0.654, 9.183, 16.969], [6.707, 3.648, 13.124], [7.356, 5.289, 15.317], [0.662, 10.053, 10.283], [9.484, 0.968, 12.008], [7.968, 8.406, 13.175], [7.459, 8.236, 9.45], [0.914, 9.504, 19.055], [8.048, 1.744, 13.359], [3.664, 6.743, 15.56], [1.218, 8.063, 12.74], [1.202, 2.732, 17.563], [5.411, 3.11, 14.45], [2.606, 9.162, 16.923]]}, "notes_on_the_results": {"known_limit": "Where our DFT code holds a lanthanide's 4f shell in the core, it uses pslibrary's PAW files with an added f projector. That projector was set by agreement with VASP, so a repeat in VASP isn't wholly independent. "}, "run_times": ["melt and quench of 2 cells with the learned potential PET-MAD, 64 runs (160 atoms): 2,082 to 7,195 s each on 4 vCPUs (AMD EPYC, Intel Xeon).", "r²SCAN relaxation in our DFT code, 128 runs (160 atoms): 103 to 866 s each on 16 vCPUs (AMD EPYC, Intel Xeon).", "HSE06 single point in our DFT code, 4 runs (160 atoms): 633 to 886 s each on 16 vCPUs (AMD EPYC, Intel Xeon)."]}